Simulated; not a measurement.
{"material": "amorphous SiO₂/largely crystalline HfO₂ with an oxide layer of 50% Be and 50% Sn", "family": "dipole layers between amorphous silica and largely crystalline hafnia", "design": {"dopant": "Sn", "codopant": "Be", "share": 50}, "added_cations_1e14_per_cm2": {"Be": 3.63, "Sn": 3.63}, "method": "Learned potentials made this structure. NEP89 quenched the two films, and PET-MAD relaxed them, and then, with every mass set to 25 u, melted the middle of the stack at 5000 K, held it at 3200 K for 4.5 ps, cooled it to 1400 K in 9 ps and then to 100 K, and relaxed it. r²SCAN in our DFT code at 500 eV (PAW, Γ point, dipole correction) then relaxed it for up to 12 steps, towards 0.12 eV/Å. Atoms tagged 0 stayed where the potentials put them, and those tagged 2 moved as one body. The undoped stacks' and crystalline oxides' values were calculated beforehand in our DFT code, with the same PAW files. A threshold shift is the vacuum step of a blank, which is the same stack with a layer of HfO₂, less this stack's.", "check_against_measurements": {"summary": "This method missed its check against measured shifts twice. At first, against the stack with no layer, only three of La, Al, Y, Mg and Sc had the right sign, where four were asked. The blank was brought in after that, and Ti, Ta, Sr and three lanthanides were tried, the last with Y standing in for them in the melt. Differences between layers were then 0.32 V off (root mean square), where 0.25 was allowed and predicting no change gives 0.44. Against the blank, ten of the 11 shifts were too negative, and two of the three measured as positive weren't reproduced. The most negative shift was about twice the largest reported for it, and for the four new elements with negative measured shifts, differences were no better than predicting none. So the check supports a large change's direction, and not its size. Most measured doses are unknown, and two values are inferred from abstracts. The other elements, and the gap, thickness and energy, are unchecked.", "properties": {"threshold shift": {"bar": "missed, with differences between layers 0.32 V off, where 0.25 was allowed and predicting no change gives 0.44, and two of three measured positive shifts not reproduced", "least_change_taken_as_resolved": "0.75 V"}}}, "limits": "There is no silicon channel, gate metal or fixed charge, and the layer was put at the interface by hand. The potentials have no explicit long-range electrostatics. PET-MAD's energies favour large dipoles more than r²SCAN's do, so it probably exaggerates differences between layers. The slab's free faces can set its gap. The melt's height is fixed by an assumed volume for each oxide, which the added thickness mostly repeats.", "zero_of_the_shifts": "The blank only adds HfO₂ to HfO₂, which should shift nothing, yet its vacuum step lies 0.26 ± 0.05 V from that of the stack with no layer, for an unknown cause. So the zero of these shifts is unsure by about that much, and those from the blank were mostly more negative than the measured ones.", "cells": 120, "threshold_shift_V": {"mean": -0.002, "standard_error": 0.074}, "added_thickness_angstrom": {"mean": 1.899, "standard_error": 0.024}, "slab_gap_r2SCAN_plus_HSE06_opening_eV": {"mean": 3.864, "standard_error": 0.083}, "energy_per_cation_from_crystalline_oxide_eV": {"mean": 0.676, "standard_error": 0.035}, "single_cells_shifts_V": [-0.07, 0.23, 0.43, -1.54, -0.18, 0.05, 0.59, -0.77, -0.51, -1.24, -0.49, -0.76, -0.19, 0.47, -0.38, -0.73, -1.04, 0.46, -0.02, -0.74, 0.08, -0.66, -0.99, 0.54, 1.16, 0.07, -0.38, 0.7, 0.7, 0.12, -0.92, -0.22, 0.3, 1.98, -0.82, 0.2, 0.18, 0.0, -0.64, -0.82, -1.09, -0.1, 0.86, 0.34, 0.97, -0.55, 0.49, 0.21, 0.36, 0.86, 1.22, 0.34, 0.41, -0.3, 0.08, 0.31, 0.33, -1.44, 0.08, 0.42, -0.8, 0.25, -0.01, 1.15, -0.7, -0.24, 0.82, 2.77, 1.68, 0.24, 0.94, -0.33, -0.25, -1.46, -0.7, 0.01, 0.28, 0.52, 1.4, -0.51, -1.73, -0.72, 1.07, -0.29, 0.29, -0.7, 1.8, 0.62, 0.54, 0.46, -1.26, 0.01, -0.61, -3.35, -0.26, -0.12, -0.47, 0.15, -0.16, -0.13, 0.66, -0.33, -0.2, 0.37, -0.04, -0.22, -0.4, 0.36, 0.72, 0.41, 0.53, 0.3, -0.26, 1.07, 0.78, 0.04, -0.56, -0.71, 0.48, -1.39], "report": "Means over 120 cells, each ± its standard error. Learned potentials melted, quenched and relaxed them, and r²SCAN relaxed their middles further.\nLeft out: 8 because the gap was under 0.2 eV.\nThreshold shift from the blank: −0.00 ± 0.07 V. Single cells scatter by 0.81 V, with quartiles of −0.51, +0.02 and +0.46 V.\nThat is a dipole of −0.00 ± 0.03 D for each added cation, counted positive where the hafnia's side is positive.\nFrom the stack with no layer, the shift would be +0.26 ± 0.07 V. The check against measurements didn't settle which zero is better.\nFormal ionic charges on the same atoms, with no electronic screening, would give −0.94 ± 0.36 V from the blank.\nIn 4 of the cells, HSE06 at fixed atoms moves the shift by −0.05 ± 0.03 V. That isn't included.\nNo measured shift was compared for Be.\nNo measured shift was compared for Sn.\nBe: effective coordination number 3.2, with Be–O bonds of 1.58 Å. Of its oxygens, 41% also bind Si and 59% Hf. Its depths have a standard deviation of 2.3 Å.\nSn: effective coordination number 4.8, with Sn–O bonds of 2.02 Å. Of its oxygens, 39% also bind Si and 59% Hf. Its depths have a standard deviation of 1.8 Å.\nAgainst the stack with no layer, Si–O–Si bridges change by −2.7 ± 0.2 a cell, and oxygens on just one Si by +5.6 ± 0.4. Against the blank, whose HfO₂ itself opens about two bridges, they change by −0.7 ± 0.2 and +1.5 ± 0.4.\nCells with an O–O bond: 5.\nThickness added to the stack with no layer: +1.90 ± 0.02 Å. The melt was held 1.92 Å taller, by an assumed 26.4 Å³ for each added cation with its oxygen, so this thickness mostly repeats an input.\nGap of the whole slab: 3.86 ± 0.08 eV, against 5.10 in the blank. It is r²SCAN's mean of 2.80 eV, plus the 1.06 eV that HSE06 adds in 4 of the cells.\nIn r²SCAN the highest filled state lies 94% on O, with 30% in the two unmelted outer layers. In r²SCAN the lowest empty state lies 56% on O, 34% on Sn, 6% on Hf, with 3% in the two unmelted outer layers. A state's shares are as our DFT code divides it among the atoms, and another division would give other shares.\nEnergy to take in a cation from BeO (space group 186, relaxed in r²SCAN in VASP) and SnO₂ (space group 136, relaxed in r²SCAN in VASP): +0.68 ± 0.04 eV. It includes what the fast quench leaves in the glass.\nr²SCAN's root mean square force on the melted atoms was 0.20 eV/Å before it relaxed them. The largest force left in a cell has a median of 0.10 eV/Å, and is at most 2.81.", "run_times": ["melt and quench of 2 cells with the learned potential PET-MAD, 64 runs (164 atoms): 2,167 to 7,486 s each on 4 vCPUs (AMD EPYC, Intel Xeon).", "r²SCAN relaxation in our DFT code, 128 runs (164 atoms): 135 to 988 s each on 16 vCPUs (AMD EPYC, Intel Xeon).", "HSE06 single point in our DFT code, 4 runs (164 atoms): 730 to 1,393 s each on 16 vCPUs (AMD EPYC, Intel Xeon)."]}